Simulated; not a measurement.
{"formula": "BaTi4O9", "space_group": "Pmmn", "property": "point defect", "of": {"defect": "C on O's site", "site": ["O", "2b", 0.25, 0.75, 0.1604]}, "method": {"name": "HSE06 supercell at one k-point, with the atoms relaxed from where r²SCAN left them after a search in PBEsol, and corrected for its size, with r²SCAN's changes of energy in a larger supercell of 224 atoms", "program": "VASP 6.6.1, with our DFT code for the band gap and the permittivities, and pydefect 0.10.1 for the correction", "known_error": "Only two deep acceptors' levels were checked, which were 0.06 and 0.13 eV deeper than measured; those tests had no larger supercell and no relaxation in the hybrid."}, "notes": ["In such a compound of Ti, HSE06's gap may be too wide as well as too narrow, and the levels' depths err with it.", "The remaining notes are on the crystal's structure and ground state.", "In a wide-gap oxide of Ti, V, Nb, Ta, Mo or W, the gap in r²SCAN is typically 0 to 15% below the measured edge of absorption, by our tests."], "caution": "Some of these results are doubtful; see the notes after them.", "values": {"host_band_gap_eV": 4.44, "stable_charges": [4, -2], "further_charges_may_be_stable": true, "transition_levels": [{"charges": "+4/-2", "above_valence_band_eV": 3.33, "below_conduction_band_eV": 1.11}]}, "structure": {"origin_choice": 2, "cell": {"a": 3.786, "b": 14.571, "c": 6.323}, "sites": [["Ba", "2a", 0.25, 0.25, 0.2118], ["Ti", "4e", 0.25, 0.538, 0.695], ["Ti", "4e", 0.25, 0.6284, 0.248], ["O", "2b", 0.25, 0.75, 0.1604], ["O", "4e", 0.25, 0.0104, 0.3485], ["O", "4e", 0.25, 0.0994, 0.7593], ["O", "4e", 0.25, 0.5956, 0.938], ["O", "4e", 0.25, 0.6511, 0.5431]], "relaxed_in": "r²SCAN", "starting_structure": "a calculated one from the Materials Project"}, "ground_state": {"method": "r²SCAN", "program": "our DFT code", "energy_above_hull_meV_per_atom": 9, "magnetic_order": "none"}, "notes_on_the_results": {"notes": ["Charges from +4 to −2 were calculated, in a supercell of 112 atoms whose images lie 9.9 Å apart. There, at one mean-value k-point, away from Γ, VASP relaxed 122 defect structures with PBEsol, and then, with r²SCAN, the best at each charge that the defect held. A relaxation stops, often at its first step in the second functional, once it is predicted to gain under 4 meV more in the first or 8 meV in the second, and that gain is counted. One that runs out of steps may have up to 50 meV left. The size correction (after Kumagai and Oba) uses a static permittivity of 37 to 57 by axis. Each of three sites of O had its own search through the charges. The numbers here are for the site O1, on which the defect costs least in r²SCAN, to within 0.05 eV, at a charge of +4. Of the five sites that O has, only three were calculated.", "VASP then relaxed the perfect cell and seven of the defect's structures in HSE06, on the same lattice. The perfect cell's atoms moved by up to 0.04 Å, which gained 0.12 eV, and the defect's structures were given the same moves beforehand. The valence-band top is the perfect cell's highest level, moved by r²SCAN's step from its k-point to the true top. The gap of 4.44 eV is HSE06's by our DFT code on r²SCAN's structure, plus the 0.01 eV by which relaxing widened it at the cell's k-point.", "With r²SCAN, VASP also relaxed the states that are stable or nearly so in a larger supercell, of 224 atoms whose images lie 14.7 Å apart, and corrected them likewise. That changed their energies by +0.28 eV at +4, +0.12 eV at +3, +0.17 eV at +2, +0.11 eV at +1, +0.06 eV at 0, +0.02 eV at −1 and +0.06 eV at −2. HSE06 wasn't run in that cell, and its energies at those charges are given the same changes.", "As the Fermi level rises through the gap, the defect's charge goes from +4 to −2. (+4/−2) lies 3.33 eV above the valence-band top and 1.11 eV below the conduction-band bottom. It takes more than one electron at once (negative U), and there the charge +3 lies 0.22 eV higher, +2 lies 0.39 eV higher, +1 lies 0.19 eV higher, 0 lies 0.46 eV higher and −1 lies 0.45 eV higher.", "Counting from the valence-band top, the study from r²SCAN's energies, in HSE06's gap of 4.43 eV on r²SCAN's structure, has (+4/−2) at 3.18 eV.", "At a charge of −2, it has 2 Ti at 1.83 Å, where O had 2 Ti at 1.85 Å. At a charge of +4, it has 2 O at 1.28 Å, where O had 2 Ti at 1.85 Å (of which 2 Ti are now 2.10 to 2.98 Å away), and lies 1.6 Å off the site, and one O atom has moved 1.1 Å towards the defect's site.", "At a charge of +2 it can rearrange, but the best such structure that was found misses being stable by 0.39 eV where it comes nearest: it has 1 O at 1.24 Å and 1 Ti at 2.03 Å, where O had 2 Ti at 1.85 Å (of which 1 Ti is now 2.19 Å away), and lies 0.8 Å off the site, and one O atom has moved 0.8 Å towards the defect's site.", "The defect's own relaxation in HSE06 gained 0.09 eV at +4, 0.22 eV at +3, 0.06 eV at +2, 0.05 eV at +1, 0.06 eV at 0, 0.02 eV at −1 and 0.04 eV at −2.", "The following capture's numbers are only for information, and aren't settled, since one of its two states isn't counted as stable. At a charge of −2 the defect can capture a hole from the valence-band top, which frees 2.88 eV. The atoms then move, by 2.3 amu^½ Å in mass-weighted distance, and give 0.92 eV to phonons, so the emission peaks at 1.96 eV. Of that relaxation, 0.27 eV is the correction for the cell's size, mostly for the ions' polarisation beyond it. The motion and its forces are only those within the cell. By the forces that set off that motion, the phonons' mean energy is 75 meV, and so the Huang–Rhys factor is 12. That makes the band 0.62 eV wide at half its height in the cold, and 0.65 eV at 300 K. The two states' parabolas cross 1.0 eV up, which is the classical barrier to capture without light. Any error in HSE06's gap passes into these energies. This capture is at the level (−1/−2), 2.88 eV above the valence-band top and 1.56 eV below the conduction-band bottom. That isn't among the levels above, since the state at a charge of −1 misses being stable by 0.45 eV where it comes nearest. In that state, with one unpaired electron and 57% of the atoms' spin on one C, it has 2 Ti at 1.90 Å, where O had 2 Ti at 1.85 Å.", "The levels on the other sites are only for information, and are from r²SCAN's energies in the first supercell, counted from HSE06's valence-band top. On O2 it costs 0.67 eV more in mid-gap, and has (+4/−2) at 2.98 eV. On O4 it costs 0.40 eV more in mid-gap, and has (+4/+3) at 3.05 eV; (+3/+1) at 3.15 eV; (+1/0) at 3.22 eV; (0/−2) at 3.44 eV.", "No charge more positive than +4 was calculated, though it may reach one, so a level may be missing. Only the nearest neighbours are listed, so longer bonds may be left out. An element's sites are numbered in the order in which the structure lists them."]}, "run_times": {"this_property": ["Our DFT code, r²SCAN single point (28 atoms, 24 k-points): 21 s on 4 vCPUs (AMD EPYC).", "Our DFT code, HSE06 single point with band energies (28 atoms, 18 k-points, bands at 8 k-points): 3.5 min on 16 vCPUs (AMD EPYC).", "Our DFT code, r²SCAN single point with band energies (28 atoms, 64 k-points, bands at 4 k-points): 36 s on 4 vCPUs (AMD EPYC).", "Our DFT code, r²SCAN DFPT Γ-point phonons, permittivity and Born charges with their ground state (28 atoms, 24 k-points, further k-points of its own for the field's response): 1.8 min on 16 vCPUs (Intel Xeon).", "pydefect, finite-size charge corrections, 128 runs: 2 to 5 s each on 4 vCPUs, summing to 6.1 min.", "Its runs, timed or not, include those on the perfect crystal, and the semilocal search for the defect's structures."]}}